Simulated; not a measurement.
{"formula": "Ca(OH)2", "space_group": "P-3m1", "property": "relaxed structure and ground state", "method": {"name": "MS2", "program": "VASP 6.6.1", "in_general": "The crystal is relaxed with density functional theory in VASP, a plane-wave PAW code, using MS2, a meta-GGA functional, with spin. DFT starts from a learned potential's guess (PET-MAD or PET-OMat) where that lies near the starting structure, and from the starting structure too where the guess goes far. A few collinear magnetic orders are tried wherever a moment survives, and the relaxation keeps the starting symmetry unless such an order lowers it. All this is at 0 K, for perfectly ordered crystals, without zero-point energy, spin–orbit coupling, a Hubbard U or long-range dispersion forces. VASP gives the energies, forces and stresses, and our own optimiser moves the atoms and the cell, with the stress corrected for the finite cutoff. In our tests, runs on one structure settled in states up to 0.17 eV per atom apart, and volumes were up to 8% too small."}, "structure": {"cell": {"a": 3.595, "c": 4.844}, "sites": [["Ca", "1a", 0, 0, 0], ["O", "2d", "1/3", "2/3", 0.2348], ["H", "2d", "1/3", "2/3", 0.4337]], "relaxed_in": "MS2", "starting_structure": "a measured one from the Crystallography Open Database", "before_relaxation": {"space_group": "P-3m1", "cell": {"a": 3.589, "c": 4.911}, "sites": [["Ca", "1a", 0, 0, 0], ["O", "2d", "1/3", "2/3", 0.2341], ["H", "2d", "1/3", "2/3", 0.4285]]}}, "values": {"volume_Å3_per_atom": 10.84, "density_g_per_cm3": 2.27, "formation_energy_eV_per_atom": -1.892, "band_gap_eV": 4.59, "least_direct_gap_eV": 4.59, "magnetic_order": "none"}, "measured": ["Measured at an unlisted temperature: a = 3.589 Å and c = 4.911 Å (Acta Crystallographica B 49, 812, 1993; COD 1001769). The relaxed volume is 1.0% smaller. In the measured cell, the relaxed fractional coordinates put every atom within 0.03 Å of its measured place."], "notes_on_the_results": {"notes": ["Relaxed Ca(OH)₂: space group P-3m1, 5 atoms in the primitive cell, 10.84 Å³ per atom, 2.27 g/cm³", "Neighbours: Ca has 6 O at 2.37 Å [CaO₆ octahedron, angles 81 to 99°]. O has 1 H at 0.96 Å and 3 Ca at 2.37 Å. H has 1 O at 0.96 Å, and faces 3 O at 2.62 Å (O–H···O 128°). The shortest Ca–Ca distance is 3.59 Å.", "The strongest bonds, judged by their lengths, form layers, and the shortest contact between those is H–H at 2.17 Å. Between atoms other than H it is O–O at 3.30 Å.", "Formation energy: −1.892 eV per atom, from fcc Ca (space group Fm-3m), O₂ molecules and H₂ molecules.", "Magnetism: no moments survive from a start with parallel spins.", "Band gap (MS2): 4.59 eV, direct, at Γ."]}, "run_times": {"this_calculation": ["VASP, MS2 single point (5 atoms, 100 k-points, spin-polarised, light settings): 35 s on 4 vCPUs (AMD EPYC).", "The learned potential PET-OMat, finite-difference Hessian to precondition DFT's relaxation, 2 runs (5 atoms): 9 to 15 s each on 4 vCPUs.", "VASP, MS2 relaxation, 2 runs (5 atoms): 70 s (100 k-points, 4 steps) and 73 s (450 k-points, 3 steps) on 4 vCPUs (AMD EPYC).", "VASP, MS2 single point with band energies (5 atoms, 240 k-points, bands at 120 k-points): 63 s on 4 vCPUs (AMD EPYC).", "Together these used 18 vCPU-minutes."]}}